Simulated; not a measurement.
{"property": "migration barrier, by several methods", "host": "SiC", "host_structure": "3C", "defect": "interstitial Ti", "charge": 4, "unpaired_electrons": 0, "definition": "The highest point of the lowest path that was found on which the guest can travel without end in at least one direction, counted from the defect's lowest form (a form is a relaxed local minimum), at a fixed charge and spin. As for diffusion in equilibrium, the path needn't pass through that form, though a guest that starts there has to get out of it first. The guest may take a host atom's site while that atom stays beside it (within 3.3 Å for the lowest form, unless the path has a lower one, and about 4.7 Å on the way, or 0.3 Å more in the larger cell). It leaves out the energy to form the defect, and any trapping at others. That path is r²SCAN's, for travel in all three dimensions. A rough first look in r²SCAN tried the charges +4, +3, +2, +1 and 0. This one was taken as the lowest of those over part of the gap. It needn't be the stable one at a given Fermi level.", "in_every_method": "The structures are r²SCAN's, in fixed supercells on the host's r²SCAN lattice, and the other methods' values are at those. A method shares the doubts of those that it builds on. There is no zero-point, thermal or spin–orbit term, and the two functionals have no added dispersion term. The values are for supercells with no spin polarisation, and a state with opposite moments on two parts of the defect can be lower. A charged cell has a uniform background, and no correction, which would nearly cancel in a barrier.", "check_against_measurements": "Only the two functionals were set against measurements of anything like this defect. The search can miss a lower form or path, which no later method would mend, and a measured barrier can include trapping or be along a harder direction.", "methods": [{"method": "r²SCAN", "program": "dft", "how": "Plane-wave PAW DFT, on the host's r²SCAN lattice, with the supercell fixed and all atoms free. Forms were relaxed from many starts and joined by climbing-image elastic bands, in r²SCAN at 420 eV, in 128 sites with one mean-value k-point. The search then went on from its low forms and hops in 250 sites with one mean-value k-point. In all it took 73 relaxations and 61 bands in r²SCAN. r²SCAN's barrier is from single points on the deciding structures, at 520 eV with 2×2×2 k-points. Those runs were made earlier, and aren't among the times below.", "known_error": "It missed 10 loosely measured barriers of interstitials, most in nitrides, by 0.43 eV on average (at worst 1.15 too low).", "barrier_eV": 3.5}, {"method": "HSE06", "program": "dft", "how": "r²SCAN's value, plus the change from r²SCAN to HSE06 in self-consistent single points, in 128 sites at 520 eV with one mean-value k-point.", "known_error": "With its own structures it did about as well as r²SCAN on those.", "barrier_eV": 3.65}, {"method": "RPA+ on r²SCAN's orbitals", "program": "dft", "how": "r²SCAN's value, plus the change from r²SCAN to exact exchange with random-phase correlation and a local short-range correction, evaluated once on r²SCAN's orbitals. That is for the whole cell of 128 sites at 500 eV, without the cores' correlation, at the one k-point (½, ½, 0).", "known_error": "It wasn't checked on this sort of defect, and was no nearer than r²SCAN to other guests' measured barriers. Another k-point moved its change by up to 0.24 eV in a test with a small gap, and by 0.03 or less in four others.", "barrier_eV": 3.63, "each_run_with_its_scf": ["21.8 minutes on 32 vCPUs, with 24 GiB", "24.2 minutes on 32 vCPUs, with 24 GiB"]}, {"method": "RPA+ on HSE06's orbitals", "program": "dft", "how": "HSE06's value, plus the change from HSE06 to exact exchange with random-phase correlation and a local short-range correction, evaluated once on HSE06's orbitals. That is for the whole cell of 128 sites at 500 eV, without the cores' correlation, at the one k-point (½, ½, 0).", "known_error": "It wasn't checked on this sort of defect, and was no nearer than r²SCAN to other guests' measured barriers. Other k-points moved its change by up to 0.05 eV in five hops in Si and Ge.", "barrier_eV": 3.64, "each_run_with_its_scf": ["27.2 minutes on 32 vCPUs, with 38 GiB", "27.7 minutes on 32 vCPUs, with 38 GiB"]}, {"method": "CCSD(T) embedded in RPA+", "program": "dft", "how": "The value in RPA+ on HSE06's orbitals, plus the change when coupled cluster with singles, doubles and perturbative triples replaces it for 40 electrons on and around 1 Ti, 4 C and 6 Si, in the same cell and at the same k-point. It keeps about 8 to 11 virtual natural orbitals for each occupied one, with an MP2 correction for more. The rest of the crystal stays in RPA+.", "known_error": "It wasn't checked on this sort of defect, and was no nearer than r²SCAN to other guests' measured barriers. A larger region or more virtual orbitals moved it by up to 0.03 eV in five simple closed-shell hops.", "barrier_eV": 3.75, "each_run_with_its_scf_and_rpa": ["59.1 minutes on 32 vCPUs, with 38 GiB", "49.7 minutes on 32 vCPUs, with 38 GiB"]}], "warnings_in_those_runs": {"correlation_precision": "With these settings, the correlated method runs partly below double precision."}, "structures": {"about": "r²SCAN's places in the smaller cell, in Å, of the atoms near the change, at the minimum and then at the saddle, where like atoms are paired by nearness. The saddle needn't lie beside the minimum, so the arrows needn't show a single hop, and an atom's periodic image may be nearer to the guest than the place that is shown. A star marks CCSD(T)'s region.", "unit_cell_ang": [[4.356, 0.0, 0.0], [0.0, 4.356, 0.0], [0.0, 0.0, 4.356]], "supercell_ang": [[0.0, 8.713, 8.713], [8.713, 0.0, 8.713], [8.713, 8.713, 0.0]], "atoms": ["Ti* 0.00 0.00 0.00 → -0.54 -0.54 0.56", "C* 1.11 -1.11 1.10 → 1.19 -1.13 1.13", "C* -1.11 1.11 1.11 → -1.13 1.20 1.13", "C* -1.11 -1.11 -1.12 → -1.14 -1.14 -1.19", "C* 1.11 1.11 -1.11 → 1.04 1.04 -1.04", "Si* 0.00 0.00 2.42 → 0.11 0.11 2.59", "Si* -2.42 0.00 0.00 → -2.58 0.09 -0.12", "Si* 0.00 -2.42 0.00 → 0.09 -2.57 -0.12", "Si* 0.00 0.00 -2.42 → 0.01 0.01 -2.25", "Si* 2.42 0.00 0.00 → 2.25 0.01 -0.01", "Si* 0.00 2.42 0.00 → 0.01 2.25 -0.01", "C -1.11 -1.11 3.31 → -1.08 -1.08 3.28", "C -3.31 -1.11 1.11 → -3.28 -1.09 1.08", "C -1.11 -3.31 1.11 → -1.09 -3.28 1.08", "Si -2.19 -2.19 2.19 → -2.19 -2.19 2.19"]}, "run_times": ["r²SCAN single point, in the DFT code, 2 runs (129 atoms): 12 to 14 s each on 16 vCPUs (AMD EPYC).", "HSE06 single point, in the DFT code, 2 runs (129 atoms): 45 to 62 s each on 16 vCPUs (AMD EPYC).", "RPA+ single point on r²SCAN's orbitals, in the DFT code, 2 runs (129 atoms): 1,309 to 1,455 s each on 32 vCPUs (AMD EPYC).", "RPA+ single point on HSE06's orbitals, in the DFT code, 2 runs (129 atoms): 1,633 to 1,664 s each on 32 vCPUs (AMD EPYC).", "CCSD(T) within RPA+ single point on HSE06's orbitals, in the DFT code, 2 runs (129 atoms): 2,982 to 3,551 s each on 32 vCPUs (AMD EPYC)."]}